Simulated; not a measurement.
{"formula": "Ba2Au4Ga3Bi", "space_group": "P-4m2", "property": "optical response and colour of a metal", "method": {"name": "r²SCAN", "program": "dft", "known_error": "In our tests on 21 metals, its reflectance near 633 nm missed the measured one by 4 percentage points in the median, but by 19 to 28 in copper, TiN and AuAl₂, and in an earlier test by 38 in VN."}, "notes": ["The spectrum is that of independent particles, without local fields or spin–orbit coupling. The free electrons' damping isn't calculated, but taken as 0.1 eV. The transitions between bands are smeared by 0.1 eV, and their lifetimes, which would smooth peaks and dips, are left out.", "A reflectance is a flat surface's at normal incidence, and the colour is that of its mirror reflection in daylight. They and ε are means over polarisations. The film is free-standing and has that mean ε, and the sunlight is AM1.5G. The sphere is far smaller than the wavelength, and a value for a range is a mean over photon energy.", "r²SCAN puts the filled d bands of Au too high, so any transitions from them begin too low, in a true metal by some tenths of an eV.", "The lowest plasmon is taken as the first energy at which ε₁ rises through zero with an ε₂ under 2, or under 5 if that zero is sharp. The strongest peak of energy loss can lie far higher. Over 8 eV ε₁ often grazes zero, so the plasmon can be many eV wide, and another zero could have counted. Its energy hasn't been tested against measurement."], "values": {"unscreened_plasma_energy_of_free_electrons_eV": 3.71, "least_unscreened_plasma_energy_over_polarisations_eV": 2.43, "polarisation_of_plasmon_and_onset": "across c", "lowest_plasmon_eV": 10.84, "interband_onset_eV": null, "reflectance_percent": {"450 nm": 59, "550 nm": 61, "633 nm": 64, "650 nm": 64}, "permittivity_at_633_nm": {"ε1": -8.7, "ε2": 20}, "interband_ε2": {"0.5 eV": 95, "0.75 eV": 56, "1 eV": 33, "1.25 eV": 26, "1.5 eV": 23, "2 eV": 19, "3 eV": 7.5, "5 eV": 6.8}, "plasmonic_quality_−ε1/ε2_at_633_nm": 0.44, "colour_CIELAB": {"L*": 83, "a*": 0, "b*": 3, "C*": 3}, "sunlight_absorbed_by_an_opaque_piece_percent": 37, "daylight_through_a_10_nm_film_percent": 26, "width_of_hyperbolic_range_eV": 0.0, "absorption_of_a_small_sphere_in_water_um2_per_um3": {"400 to 700 nm": 21, "700 to 1350 nm": 5.3}, "mean_interband_ε2_from_800_to_2500_nm": 43}, "structure": {"cell": {"a": 4.823, "c": 10.538}, "sites": [["Ba", "2g", 0, 0.5, 0.242], ["Au", "1a", 0, 0, 0], ["Au", "1b", 0.5, 0.5, 0], ["Au", "2g", 0, 0.5, 0.6538], ["Ga", "1c", 0.5, 0.5, 0.5], ["Ga", "2g", 0, 0.5, 0.8964], ["Bi", "1d", 0, 0, 0.5]], "relaxed_in": "r²SCAN", "starting_structure": "a calculated one from the Alexandria database"}, "ground_state": {"method": "r²SCAN", "program": "dft", "energy_above_hull_meV_per_atom": 52, "magnetic_order": "none"}, "notes_on_the_results": {"notes": ["The free electrons' plasma energy is 3.71 eV (4.2 across c and 2.4 along c). The plasmon is given for light polarised across c, where the crystal conducts best. That polarisation's ε₁ first rises through zero at 4.45 eV, but with an ε₂ of 4.9 that is too damped to count as a plasmon. With such a loss a zero counts only if its width is under a fifth of its energy, and this one's width is 2.02 eV. The lowest zero that is sharp, or has little loss, is the plasmon at 10.84 eV.", "For light polarised across c, the ε₂ of the transitions between bands is already over 1 at 0.3 eV, the lowest energy that is looked at, so no onset is given. A clear window, in which it stays under 1 just above the plasmon, is looked for only where the plasmon lies under 5 eV.", "At 633 nm, by axis, ε is −13 + 19i across c and −1.0 + 22i along c. Depending on the polarisation, it reflects 68% across c and 56% along c, a contrast of 12 points.", "The absorption of a small sphere of it in water has no strong, clear peak between 0.5 and 5 eV, but rises to 69 μm² per μm³ by 5 eV. The sphere's plasmon needs ε₁ near −3.5 and a small ε₂.", "From 3.30 eV to 4.37 eV, ε₁ is negative for one polarisation and positive for another, and that is the widest of several such stretches. But to count as hyperbolic it has to be larger in size than ε₂ in both, and no such range is 0.05 eV wide. Within that stretch it comes nearest at 4.03 eV, where ε is −1.6 + 5.3i across c and 2.2 + 7.5i along c."]}, "run_times": {"this_property": ["r²SCAN single point with independent-particle optics (10 atoms, 256 k-points, 128-point k-mesh for the optics, 156 bands, k·p interpolation between the k-points): 2.0 min on 4 vCPUs (AMD EPYC)."]}}